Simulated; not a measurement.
{"film": "RhAl", "face": "RhAl(110)", "precursor": "RhCp(CO)2", "co_reactants": ["AlH(CH3)2"], "abbreviations": {"CpH": "cyclopentadiene, C5H6", "Cp": "cyclopentadienyl, C5H5"}, "about": "A calculated cycle of thermal atomic layer deposition (ALD), in growth on one face of the film itself, so it says nothing of nucleation on another material. Its values are calculated, and use a measurement only where they say so. The precursor and the process may never have been tried, and volatility wasn't calculated. * marks an adsorbed species, (g) a gas and (s) a solid. Formulas show which atoms are joined, and no multiple bonds.", "caveat": "In rev-vdW-DF2's tests of this slab with Cl, CO and an adatom, a finer k-mesh than the energies' moved an energy of adsorption by up to 0.04 eV (2.3%), a wider cell (where the site was the same) by 0.009 eV (0.5%), and more held layers by 0.06 eV (3.7%), where the percentages are of those energies' mean size.", "series": ["Thermal ALD on RhAl(110) with AlH(CH3)2, in which the metal's precursor changes", "Thermal ALD on RhAl(110) from RhCp(CO)2, in which the co-reactant changes", "Thermal ALD from RhCp(CO)2 and AlH(CH3)2, in which the film or its face changes"], "conditions": "RhCp(CO)2 at 10 Pa for 2 s, then AlH(CH3)2 at 100 Pa for 10 s, each followed by 5 s in vacuum. Single AlH(CH3)2 units are in equilibrium with larger molecules, which are taken to land as such units with no barrier.", "method": {"slab": "The slab was cut from the crystal at rev-vdW-DF2's lattice (a = 2.990 Å), and is 6.4 Å thick, with its lowest 50% of atoms held and Al and Rh outermost. In rev-vdW-DF2 it had the lowest surface energy of 8 endings of 5 low-index faces that aren't polar, each in its smallest cell, at chemical potentials midway between those of the film's equilibria with its two neighbouring solids.", "dft": "Plane-wave PAW DFT in our DFT code. Each adsorbed fragment and each step was calculated alone on a slab about 11 to 14 Å wide. Learned potentials proposed poses and paths, and rev-vdW-DF2 gave the structures and the adsorbates' harmonic vibrations. r²SCAN+rVV10, optB88-vdW and RPBE are single points on those. optB88-vdW is close kin to rev-vdW-DF2, so their agreement shows little. RPBE has no dispersion, and can leave a molecule unbound on those structures, which acts as a false barrier to its landing, so its kinetics means little for bulky precursors.", "network": "The steps were listed by rule: the loss of each ligand, the scissions of small fragments, chosen transfers of H and of ligands, and the ways to volatile products. A step outside that list may be faster. A metal complex or silane that any of our cycles doses is taken only in the pose in which it lands, even where a step makes it on the face. Some have a form that is lower by 0.2 to about 2 eV, so such a step can be far too slow. A larger ligand breaks down only by the one or two routes that a rough search with the learned potential PET-MAD found easiest, and takes H in one order. That choice matters: for one Ru precursor, adding other cycles' carbon fragments cut the growth 7 to 600 times, and the precursor's own deposition thousands of times. The co-reactant by itself runs on all this cycle's steps, which depend on the precursor's ligands, so its own deposit, and whether growth counts as self-limited, can differ greatly between cycles on one face.", "rates": "Harmonic transition-state theory, on the adsorbates' own modes less a saddle's lowest, with those under 50 cm⁻¹ raised to that, and ideal gases with their full entropy. There's no tunnelling, and equivalent paths count once. Diffusion and a molecule's landing in its adsorbed state are assumed to have no barrier. An atom joins or leaves a solid, with no barrier, as a bare adatom. On a flat face a lone one usually lies well above the solid, so the last ligand may leave more easily at a real step or island. A metal atom can also do so with one of the face's O, as at a kink, and in a further run with one halogen. Either can give etching, which may or may not be real. Where DFT's layers of a compound film's own elements, or of Al or Zn, gather into islands, atoms also pass straight between those and the solids, which can speed etching as well as growth, though a step's values are a lone adatom's. Other atoms first have to leave theirs.", "simulation": "Our own mean-field rate equations, with 15 sites a nm² and nothing fitted to measurements, ran from the clean face for up to 100 cycles. Residues can go on building up for thousands, so even a growth that isn't marked as still changing may later fall, or stop. By-products never return, one with a metal, Si or B but no C or H leaves no faster than its vapour pressure in that functional allows (where it isn't also a reactant, and the calculated solids and 100 Pa of O2 can make it up; RPBE's is often many powers of ten above the others', and can give false etching), and the face keeps its structure. In a cycle, residues stay on top and block the face, and a solid that their chemical potentials favour is only noted. The precursor was also run by itself, on the steps that all its cycles on this face share, and once more with its metal's carbides, nitrides, oxides and phosphides free to grow and one atomic layer of the film within reach. Any carbon of its own can also become graphite, with no barrier, in a third such run, and in no other. In those three its own O, and its N except on a nitride, are crowded as its other fragments are. No other solid has a surface of its own, so the model can miss the growth of an oxide that ends a real window. The cycles ended sooner only where they repeated exactly, or were very slow to integrate. Any others are marked as still changing if their deposit varied by over 5% plus 0.005 atoms a nm² in the last 30, unless they swing. A swing's mean can depend on the time steps. The metal and each calculated compound of the film's two elements can grow, with no barrier to nucleation or to mixing, though a bare metal atom reaches a compound only through its pure solid, and one atomic layer of the earlier film can react in each cycle, or in the whole of a reactant's run by itself. Many windows rest on that depth. Bare foreign adatoms that are under 1e-20 a site name no solid, unless the face also holds islands of them, or bare carbon chains.", "crowding": "A fragment's binding weakens as in DFT's layers of it, or of one with the same two or more atoms other than H, and steeply beyond the densest, which a small cell can make too sharp for a large ligand. Any other, and NH3, is raised by the layer's spreading pressure times its van der Waals footprint, and if it's volatile by at most its binding. Any attraction in DFT's layers is left out, unless single atoms gather into islands. A gas with a calculated vapour pressure counts as volatile above 1e-4 Pa, a sharp switch that can itself start or stop the growth. Only this cycle's own layers lend their curves, so another cycle on this face may crowd the same fragment differently. A molecule that may lie on top of the layer takes almost no room, so one that evaporates slowly can pile up past a layer. A metal complex's saddle is raised as its reactants are, and any other by the mean of its two sides. There are no hydrogen bonds between unlike species, so NH3 and H2O are hindered too much. In 5678 of our rev-vdW-DF2 calculations of a fragment or a saddle in a layer of another, made after this rule was chosen, the mean rise was 0.52 eV, and 0.80 eV by this rule, whose mean error was 0.50 eV (77% of the rises' mean size). 40% of those layers were of O, CO, Cl or F, and 75% on pure metals. A full layer can jam, since a step's products need their whole size in it, which can give a false lack of growth. Growth can be very sensitive to those sizes: making one residue 7% smaller cut one cycle's a hundredfold, and giving fragments that differ only in H their own sizes, in place of one, moved some onsets by over 200 K, in several functionals alike. The model also assumes that H crowds only H, that bare metal atoms crowd only each other, that a co-reactant's own O, N, halogen, Si, B, Al or Zn species crowd only each other (but for O beside a halide or oxide precursor), and that all the rest crowd each other. In DFT's layers those groups do crowd each other. The assumption stands in for a real layer's defects and for reactions on top of it, so the groups' amounts can add up to more than a real face holds. One further run has a single group. Where a layer was calculated in two cells, and its lone fragment binds more strongly in the wider one than in the narrower, that gain is left out, as is any smaller repulsion."}, "checks_against_measurements": ["This model missed our pass mark against published processes (70% of each outcome right, and temperatures within 50 K, better than guessing their median and 75% in order). So did an earlier version, whose cases guided its changes. It ran at its own doses, on flat faces, and is fitted to no case, but wasn't built blind to any. Growth counted, self-limited or not, at any temperature that the paper tried, unless one foreign solid stayed favoured. The figures are rev-vdW-DF2's. Its new cases are too few for a pass. Of 6 processes that grew the metal, it grew it in 3, but all of those are just old cases with one more dose. In 6 that grew an oxide or a nitride, it grew no metal, but nothing else either. For 7 precursors, its temperatures of decomposition were a mean 219 K from the published ones (42% of the absolute temperature; +162 K with its sign), or 120 K (23%; +40 K) if their carbon can become graphite, against 85 K for guessing their median. Many of the published ones are only upper bounds, and one is disputed. On the old cases, which are no test of the changes, it grew the metal in 19 of the 24 that did (RPBE in 4, and rev-vdW-DF2 in 2 if every adsorbate crowds every other), and wrongly in 3 of the 11 that didn't. It was off by 78 K (16%; +58 K) in 18 lowest reported temperatures of growth, against 47 K for guessing, and by 267 K (50%; +255 K) in 8 of decomposition, or 126 K (24%; +37 K) with graphite, against 86 K. Temperatures outside 50 to 650 °C count as those ends, and without graphite 9 of the 15 precursors didn't decompose below 650 °C. Most of the processes that grew the metal burn the ligands of Ru, Rh or Ir, and none confirms the model's growth from a chloride, or of a silicide or an aluminide.", "Against the tabulated enthalpies of 26 whole reactions of 12 precursors (halides, carbonyls and RuO₄), for each molecule of precursor, the mean absolute error was 1.57 eV (47% of the mean size) in rev-vdW-DF2, 1.59 (47%) in r²SCAN+rVV10, 1.94 (57%) in optB88-vdW and 1.76 (52%) in RPBE. Every one was too far uphill in every method, so the methods' spread doesn't show this error. VASP repeated three of them in all but RPBE, and was a further 0.05 to 0.36 eV uphill (2% to 13% of the error). In rev-vdW-DF2, 93 differences between them of over 0.3 eV (5.1 on average) were 15% off, and 95% had the right sign. So rev-vdW-DF2 missed our pass mark (0.5 eV and 15%). For 3 that burn two precursors' ligands, the mean absolute error was 5.53 eV (8.9% of the mean size) in rev-vdW-DF2, 4.46 (7.1%) in r²SCAN+rVV10, 5.67 (9.1%) in optB88-vdW and 4.88 (7.8%) in RPBE. So rev-vdW-DF2 missed our pass mark (the same).", "Against 15 barriers of small molecules on Ru, Rh, Ir and NiAl, derived from measurements (three are those of functionals that match molecular beams, one of them RPBE), the mean absolute error was 0.41 eV (46% of the mean size) in rev-vdW-DF2, 0.50 (55%) in r²SCAN+rVV10, 0.35 (39%) in optB88-vdW and 0.16 (18%) in RPBE. On average rev-vdW-DF2 put the 7 from the gas 0.56 eV (77%) too low, the 5 splittings on the surface 0.29 eV (31%) too low and the 3 recombinations 0.28 eV (22%) too high. In rev-vdW-DF2, 29 differences between them of over 0.2 eV (0.87 on average) were 58% off, and 86% had the right sign. So rev-vdW-DF2 missed our pass mark (0.2 eV and 25%, with differences under 50% off and 85% right in sign). RPBE met it. Trends between faces are barely tested. No measured case had a halogen, a precursor or a large ligand, or was on Mo or a silicide.", "Against 9 binding energies of H, O and small molecules on Ru, Rh and Ir, derived from measurements, the mean absolute error was 0.33 eV (29% of the mean size) in rev-vdW-DF2, 0.49 (43%) in r²SCAN+rVV10, 0.33 (29%) in optB88-vdW and 0.29 (25%) in RPBE. In rev-vdW-DF2, all of them were too strong. RPBE's error is mostly that of NH₃ and two alkanes, which it binds too weakly or not at all. In rev-vdW-DF2, 7 differences between them of over 0.2 eV (0.61 on average) were 25% off, and 100% had the right sign. So rev-vdW-DF2 missed our pass mark (0.2 eV and 25%, with differences under 50% off and 85% right in sign). Trends between faces are barely tested. No measured case had a halogen, a precursor or a large ligand, or was on Mo or a compound."], "this_network": {"fragments": 83, "steps": {"with a saddle": 113, "with no saddle on their lowest proposed path": 2, "with an estimated top": 3}, "layers": 15}, "how_steps_are_given": "Each functional's list is the reaction energy and the barrier (electronic, in eV), and log10 of the rate constant per second at 200, 300 and 400 °C. All are for the bare face, and count from reactants that lie apart, so crowding changes them. A rate is the constant times each reactant's coverage, and a landing's is for one site at its dose's pressure. The bonds and the prefactor are rev-vdW-DF2's, and the prefactor goes with the electronic barrier at 300 °C. The lists of fastest steps rank only scissions, chosen transfers and desorption, and not additions or most other reverse steps, which may be faster.", "cycle": {"simulation": "rev-vdW-DF2's at 350 °C", "outcome": "the cycles deposit an excess of the co-reactant's metal, off the film's composition, with solid C favoured; the co-reactant by itself, from the clean face, goes on depositing its own metal", "its last cycle's balance for each Rh atom, to two figures, without traces but with side reactions, which an endless supply of gas can make huge": "RhCp(CO)2(g) + 2100 AlH(CH3)2(g) → 0.064 Rh4Al13(s) + 0.022 Rh2Al5(s) + 0.35 Rh2Al9(s) + 2100 Al(s) + 5.7 AlCp(g) + 0.054 CpH(g) + 5.5 CH2CHCCH(g) + 0.066 C2H4(g) + 2100 C2H2(g) + 2 CO(g) + 5200 H2(g) + 5.6 CH3(g) + 57 CH4(g)", "route": "One closed route along that cycle's net flows, for one unit of Rh2Al9. Others run beside it, so its net reaction needn't be the balance.", "net": {"reaction": "2 RhCp(CO)2(g) + 11 AlH(CH3)2(g) → Rh2Al9(s) + 2 AlCp(g) + 5/2 C2H2(g) + 4 CO(g) + 2 H2(g) + 17 CH4(g)", "electronic energy, and free energy at 200, 300 and 400 °C with each gas at 1 bar, in eV": {"rev-vdW-DF2": [-9.8, -15.07, -16.26, -17.4], "r²SCAN+rVV10": [-9.94, -15.21, -16.4, -17.54], "optB88-vdW": [-8.64, -13.91, -15.1, -16.23], "RPBE": [-9.89, -15.16, -16.35, -17.49]}, "agreement": "The functionals agree on the sign at 300 °C, where they differ by up to 1.30 eV, or 8% of its mean size.", "by_other_methods": {"about": "Enthalpy at 298 K, partly from measurement. The gases and the solid's free atoms are in each method, in Gaussians, with rev-vdW-DF2's vibrations. The atoms condense by their elements' measured enthalpies of sublimation (CRC Handbook, 2000), and a compound forms from its elements in rev-vdW-DF2. It has no spin–orbit coupling, whose lowering of a heavy atom would put deposition further downhill. No rate or simulation uses it. Against the tabulated enthalpies of 12 reductions of gaseous halides and oxides by H₂, the mean absolute error was 0.46 eV (20% of the mean size) in ωB97M-V, 0.55 (23%) in ωB97M(2) and 0.35 (15%) in CCSD(T). So ωB97M-V missed our pass mark (0.5 eV and 15%). On the 26 reactions by which the slabs' methods were checked, the mean absolute error was 0.72 eV (21% of the mean size) in ωB97M-V, 0.85 (25%) in ωB97M(2) and 0.32 (9.4%) in CCSD(T). On the 3 that burn ligands, the mean absolute error was 1.68 eV (2.7% of the mean size) in ωB97M-V, 1.68 (2.7%) in ωB97M(2) and 0.32 (2.1%) in CCSD(T) (on the 1 that gave a value). No scored case had Rh or Ir.", "enthalpy_at_25_°C_eV": {"CCSD(T)": -10.38, "ωB97M-V": -10.13, "ωB97M(2)": -9.31}}}, "doses": [{"dose": "RhCp(CO)2", "sum": "2 RhCp(CO)2(g) + 9 Al* → Rh2Al9(s) + 2 cyclo[CCCHCHCH]* + 4 CO(g) + 2 H2(g)", "steps": [{"step": "RhCp(CO)2(g) → RhCp(CO)2*", "times": "2", "rev-vdW-DF2": [-2.64, 0.0, 3.7, 3.7, 3.7], "r²SCAN+rVV10": [-2.98, 0.0, 3.7, 3.7, 3.7], "optB88-vdW": [-2.59, 0.0, 3.7, 3.7, 3.7], "RPBE": [-1.05, 0.0, 3.7, 3.7, 3.7]}, {"step": "RhCp(CO)2* → RhCp(CO)* + CO*", "times": "2", "rev-vdW-DF2": [-0.67, 0.26, 10.2, 10.7, 11.0], "r²SCAN+rVV10": [-0.73, 0.23, 10.5, 10.9, 11.2], "optB88-vdW": [-0.7, 0.23, 10.4, 10.9, 11.2], "RPBE": [-0.8, 0.17, 11.1, 11.4, 11.7], "bonds_at_the_saddle": "Rh–C 3.04 Å", "log10_prefactor": 12.9}, {"step": "RhCp(CO)* → Rh(Cp)* + CO*", "times": "2", "rev-vdW-DF2": [-0.04, 0.5, 7.8, 8.7, 9.3], "r²SCAN+rVV10": [-0.06, 0.51, 7.6, 8.5, 9.2], "optB88-vdW": [-0.05, 0.51, 7.6, 8.6, 9.2], "RPBE": [-0.23, 0.5, 7.7, 8.6, 9.3], "bonds_at_the_saddle": "Rh–C 2.92 Å", "log10_prefactor": 13.1}, {"step": "Rh(Cp)* → Rh(cyclo[CCHCHCHCH])* + H*", "times": "2", "rev-vdW-DF2": [0.7, 1.34, -0.3, 1.9, 3.5], "r²SCAN+rVV10": [0.66, 1.36, -0.5, 1.8, 3.4], "optB88-vdW": [0.84, 1.47, -1.7, 0.8, 2.5], "RPBE": [1.01, 1.65, -3.5, -0.7, 1.2], "bonds_at_the_saddle": "C–H 1.64 Å", "log10_prefactor": 13.7}, {"step": "Rh(cyclo[CCHCHCHCH])* → Rh* + cyclo[CCHCHCHCH]*", "times": "2", "rev-vdW-DF2": [0.59, 0.68, 6.0, 7.2, 8.0], "r²SCAN+rVV10": [0.71, 0.74, 5.3, 6.6, 7.6], "optB88-vdW": [0.45, 0.59, 6.8, 7.9, 8.7], "RPBE": [0.68, 0.72, 5.5, 6.8, 7.7], "bonds_at_the_saddle": "Rh–C 2.71 Å", "log10_prefactor": 13.1}, {"step": "cyclo[CCHCHCHCH]* → cyclo[CCCHCHCH]* + H*", "times": "2", "rev-vdW-DF2": [-0.15, 0.58, 8.2, 9.1, 9.8], "r²SCAN+rVV10": [-0.29, 0.52, 8.9, 9.7, 10.3], "optB88-vdW": [-0.07, 0.65, 7.5, 8.5, 9.3], "RPBE": [0.49, 9.2, 10.0, 10.5], "bonds_at_the_saddle": "C–H 1.59 Å", "log10_prefactor": 14.2}, {"step": "CO* → CO(g)", "times": "4", "rev-vdW-DF2": [1.88, 1.88, -3.6, -0.3, 2.0], "r²SCAN+rVV10": [2.06, 2.06, -5.5, -1.9, 0.7], "optB88-vdW": [1.81, 1.81, -2.9, 0.3, 2.5], "RPBE": [1.52, 1.52, 0.2, 2.9, 4.7], "log10_prefactor": 16.3}, {"step": "2 H* → H2*", "times": "2", "rev-vdW-DF2": [0.47, 0.48, 7.8, 8.9, 9.7], "r²SCAN+rVV10": [0.49, 0.49, 7.6, 8.8, 9.6], "optB88-vdW": [0.45, 0.48, 8.0, 9.1, 9.9], "RPBE": [0.43, 0.45, 8.3, 9.3, 10.0], "bonds_at_the_saddle": "H–H 1.18 Å", "log10_prefactor": 13.2}, {"step": "H2* → H2(g)", "times": "2", "rev-vdW-DF2": [0.52, 0.52, 9.4, 10.3, 10.9], "r²SCAN+rVV10": [0.71, 0.71, 7.3, 8.5, 9.4], "optB88-vdW": [0.41, 0.41, 10.5, 11.2, 11.6], "RPBE": [0.3, 0.3, 11.7, 12.1, 12.5], "log10_prefactor": 14.8}, {"step": "Rh* → Rh(s)", "times": "2", "reaction_energy_eV": {"rev-vdW-DF2": -1.04, "r²SCAN+rVV10": -1.07, "optB88-vdW": -0.93, "RPBE": -0.76}}, {"step": "2/9 Rh(s) + Al* → 1/9 Rh2Al9(s)", "times": "9", "reaction_energy_eV": {"rev-vdW-DF2": -0.01, "r²SCAN+rVV10": -0.07, "optB88-vdW": 0.0}}]}, {"dose": "AlH(CH3)2", "sum": "11 AlH(CH3)2(g) + 2 cyclo[CCCHCHCH]* → 2 AlCp(g) + 9 Al* + 5/2 C2H2(g) + 17 CH4(g)", "steps": [{"step": "AlH(CH3)2(g) → AlH(CH3)2*", "times": "11", "rev-vdW-DF2": [-2.43, 0.0, 3.7, 4.8, 4.9], "r²SCAN+rVV10": [-2.72, 0.0, 2.7, 4.1, 4.8], "optB88-vdW": [-2.36, 0.0, 3.6, 4.7, 4.9], "RPBE": [-1.69, 0.0, 4.6, 5.0, 4.9]}, {"step": "AlH(CH3)2* → Al(CH3)2* + H*", "times": "11", "rev-vdW-DF2": [0.02, 0.05, 12.3, 12.4, 12.4], "r²SCAN+rVV10": [-0.07, 0.05, 13.0, 13.1, 13.1], "optB88-vdW": [0.12, 0.12, 11.2, 11.4, 11.6], "RPBE": [0.13, 0.13, 11.1, 11.4, 11.6], "bonds_at_the_saddle": "Al–H 2.67 Å", "log10_prefactor": 12.8}, {"step": "Al(CH3)2* → Al(CH3)* + CH3*", "times": "11", "rev-vdW-DF2": [-0.3, 10.3, 10.7, 11.0], "r²SCAN+rVV10": [-0.35, 0.29, 9.8, 10.3, 10.7], "optB88-vdW": [0.2, 10.8, 11.2, 11.4], "RPBE": [10.3, 10.7, 11.0], "bonds_at_the_saddle": "Al–C 2.70 Å", "log10_prefactor": 12.9}, {"step": "Al(CH3)* → Al* + CH3*", "times": "11", "rev-vdW-DF2": [0.88, 1.46, -3.0, -0.4, 1.5], "r²SCAN+rVV10": [0.9, 1.58, -4.3, -1.4, 0.6], "optB88-vdW": [0.97, 1.47, -3.1, -0.4, 1.4], "RPBE": [1.29, 1.79, -6.5, -3.2, -0.9], "bonds_at_the_saddle": "Al–C 2.71 Å", "log10_prefactor": 12.5}, {"step": "CH3* → CH2* + H*", "times": "5", "rev-vdW-DF2": [0.26, 0.64, 7.1, 8.1, 8.9], "r²SCAN+rVV10": [0.29, 0.7, 6.5, 7.6, 8.4], "optB88-vdW": [0.32, 0.71, 6.4, 7.5, 8.4], "RPBE": [0.34, 0.7, 6.5, 7.7, 8.5], "bonds_at_the_saddle": "C–H 1.73 Å", "log10_prefactor": 13.8}, {"step": "CH2* → CH* + H*", "times": "5", "rev-vdW-DF2": [-0.01, 0.64, 7.3, 8.3, 9.0], "r²SCAN+rVV10": [-0.1, 0.7, 6.7, 7.8, 8.6], "optB88-vdW": [-0.03, 0.65, 7.2, 8.2, 9.0], "RPBE": [0.1, 0.74, 6.2, 7.5, 8.3], "bonds_at_the_saddle": "C–H 1.68 Å", "log10_prefactor": 13.9}, {"step": "cyclo[CCCHCHCH]* + H* → cyclo[CCHCHCHCH]*", "times": "2", "rev-vdW-DF2": [0.15, 0.74, 4.5, 6.0, 7.0], "r²SCAN+rVV10": [0.29, 0.8, 3.8, 5.4, 6.5], "optB88-vdW": [0.07, 0.72, 4.7, 6.1, 7.1], "RPBE": [0.74, 4.5, 5.9, 6.9], "bonds_at_the_saddle": "C–H 1.59 Å", "log10_prefactor": 12.4}, {"step": "cyclo[CCHCHCHCH]* + H* → (Cp)*", "times": "2", "rev-vdW-DF2": [-0.45, 0.52, 7.6, 8.6, 9.3], "r²SCAN+rVV10": [-0.47, 0.51, 7.7, 8.7, 9.4], "optB88-vdW": [-0.44, 0.57, 7.1, 8.2, 9.0], "RPBE": [-0.54, 0.42, 8.7, 9.5, 10.1], "bonds_at_the_saddle": "C–H 1.75 Å", "log10_prefactor": 13.2}, {"step": "Al* + (Cp)* → Al(Cp)*", "times": "2", "note": "Its top is the highest of several saddles.", "rev-vdW-DF2": [-0.65, 0.3, 9.6, 10.1, 10.5], "r²SCAN+rVV10": [-0.79, 0.31, 9.5, 10.0, 10.4], "optB88-vdW": [-0.75, 0.29, 9.8, 10.3, 10.6], "RPBE": [-1.34, 10.2, 10.6, 10.9], "bonds_at_the_saddle": "Al–C 2.56 Å", "log10_prefactor": 12.8}, {"step": "Al(Cp)* → AlCp(g)", "times": "2", "rev-vdW-DF2": [3.1, 3.1, -15.8, -10.2, -6.4], "r²SCAN+rVV10": [3.6, 3.6, -21.1, -14.6, -10.1], "optB88-vdW": [3.04, 3.04, -15.2, -9.7, -5.9], "RPBE": [2.41, 2.41, -8.5, -4.2, -1.2], "log10_prefactor": 17.0}, {"step": "CH3* + H* → CH4*", "times": "17", "rev-vdW-DF2": [-0.16, 0.65, 6.6, 7.9, 8.8], "r²SCAN+rVV10": [0.01, 0.78, 5.1, 6.7, 7.8], "optB88-vdW": [-0.31, 0.62, 6.9, 8.2, 9.1], "RPBE": [-0.58, 0.51, 8.0, 9.1, 9.8], "bonds_at_the_saddle": "C–H 1.60 Å", "log10_prefactor": 13.6}, {"step": "CH4* → CH4(g)", "times": "17", "rev-vdW-DF2": [0.12, 0.12, 11.4, 11.4, 11.4], "r²SCAN+rVV10": [0.15, 0.15, 11.1, 11.2, 11.2], "optB88-vdW": [0.16, 0.16, 11.0, 11.1, 11.1], "RPBE": [-0.07, 0.0, 13.0, 13.1, 12.8], "log10_prefactor": 12.5}, {"step": "2 CH* → C2H2*", "times": "5/2", "rev-vdW-DF2": [-1.41, 0.62, 6.2, 7.4, 8.2], "r²SCAN+rVV10": [-1.43, 0.71, 5.2, 6.5, 7.5], "optB88-vdW": [-1.29, 0.72, 5.1, 6.4, 7.4], "RPBE": [-1.54, 0.56, 6.8, 7.9, 8.6], "bonds_at_the_saddle": "C–C 2.29 Å", "log10_prefactor": 12.8}, {"step": "C2H2* → C2H2(g)", "times": "5/2", "rev-vdW-DF2": [2.38, 2.38, -7.7, -3.4, -0.4], "r²SCAN+rVV10": [2.67, 2.67, -10.8, -6.0, -2.6], "optB88-vdW": [2.25, 2.25, -6.3, -2.3, 0.6], "RPBE": [1.7, 1.7, -0.5, 2.5, 4.7], "log10_prefactor": 17.5}]}]}, "competing_reactions": {"fastest_steps_of_each_reactant_and_ligand": {"RhCp(CO)2*": [{"step": "RhCp(CO)2* → Rh(CO)2* + (Cp)*", "note": "Its lowest proposed path had no saddle. Any further barrier is the height of a pose on that path over the lowest one.", "rev-vdW-DF2": [-0.41, 0.0, 13.0, 13.1, 13.1], "r²SCAN+rVV10": [-0.38, 0.0, 13.0, 13.1, 13.1], "optB88-vdW": [-0.38, 0.0, 13.0, 13.1, 13.1], "RPBE": [-0.19, 0.22, 12.1, 12.5, 12.8], "log10_prefactor": 13.1}, {"step": "RhCp(CO)2* → RhCp(CO)* + CO*", "values": "as above"}, {"step": "RhCp(CO)2* → Rh(cyclo[CCHCHCHCH])(CO)2* + H*", "rev-vdW-DF2": [-0.09, 0.75, 6.2, 7.4, 8.2], "r²SCAN+rVV10": [-0.18, 0.72, 6.5, 7.6, 8.4], "optB88-vdW": [0.01, 0.88, 4.8, 6.2, 7.2], "RPBE": [0.45, 1.03, 3.3, 4.9, 6.1], "bonds_at_the_saddle": "C–H 1.57 Å", "log10_prefactor": 13.9}, {"step": "RhCp(CO)2* → RhCp(CO)2(g)", "rev-vdW-DF2": [2.64, 2.64, -9.0, -4.2, -0.9], "r²SCAN+rVV10": [2.98, 2.98, -12.6, -7.2, -3.5], "optB88-vdW": [2.59, 2.59, -8.5, -3.8, -0.5], "RPBE": [1.05, 1.05, 7.9, 9.8, 11.0], "log10_prefactor": 19.0}], "AlH(CH3)2*": [{"step": "AlH(CH3)2* → Al(CH3)2* + H*", "values": "as above"}, {"step": "AlH(CH3)2* → AlH(CH3)* + CH3*", "note": "Its top isn't a converged saddle, but is held where a learned potential's was.", "rev-vdW-DF2": [-0.19, 9.4, 9.8, 10.1], "r²SCAN+rVV10": [-0.35, 0.14, 10.4, 10.7, 10.9], "optB88-vdW": [-0.06, 0.29, 8.9, 9.4, 9.8], "RPBE": [-0.05, 0.38, 7.9, 8.6, 9.1], "log10_prefactor": 11.9}, {"step": "AlH(CH3)2* → AlH(CH3)2(g)", "rev-vdW-DF2": [2.43, 2.43, -8.3, -4.0, -1.0], "r²SCAN+rVV10": [2.72, 2.72, -11.4, -6.5, -3.1], "optB88-vdW": [2.36, 2.36, -7.6, -3.4, -0.5], "RPBE": [1.69, 1.69, -0.5, 2.5, 4.6], "log10_prefactor": 17.4}], "(Cp)*": [{"step": "(Cp)* → cyclo[CCHCHCHCH]* + H*", "rev-vdW-DF2": [0.45, 0.97, 4.0, 5.6, 6.7], "r²SCAN+rVV10": [0.47, 0.98, 3.9, 5.5, 6.7], "optB88-vdW": [0.44, 1.0, 3.7, 5.3, 6.5], "RPBE": [0.54, 0.96, 4.2, 5.7, 6.9], "bonds_at_the_saddle": "C–H 1.75 Å", "log10_prefactor": 14.2}, {"step": "(Cp)* → CHCHCHCHCH*", "rev-vdW-DF2": [0.97, 1.66, -4.2, -1.2, 0.8], "r²SCAN+rVV10": [0.92, 1.71, -4.8, -1.7, 0.5], "optB88-vdW": [0.94, 1.7, -4.7, -1.6, 0.5], "RPBE": [1.18, 1.75, -5.2, -2.1, 0.1], "bonds_at_the_saddle": "C–C 2.14 Å", "log10_prefactor": 13.3}], "CO*": [{"step": "CO* → CO(g)", "values": "as above"}, {"step": "CO* → C* + O*", "rev-vdW-DF2": [1.41, 2.69, -16.0, -11.1, -7.7], "r²SCAN+rVV10": [1.41, 2.88, -17.9, -12.7, -9.0], "optB88-vdW": [1.26, 2.67, -15.8, -10.9, -7.5], "RPBE": [1.98, 3.08, -20.1, -14.5, -10.6], "bonds_at_the_saddle": "C–O 1.78 Å", "log10_prefactor": 12.6}], "CH3*": [{"step": "CH3* → CH2* + H*", "values": "as above"}, {"step": "CH3* → CH3(g)", "rev-vdW-DF2": [1.93, 1.93, -3.2, 0.2, 2.5], "r²SCAN+rVV10": [1.9, 1.9, -2.9, 0.4, 2.7], "optB88-vdW": [1.83, 1.83, -2.2, 1.0, 3.3], "RPBE": [1.36, 1.36, 2.9, 5.2, 6.8], "log10_prefactor": 17.1}]}, "the_precursor_alone": {"about": "One dose and purge of the precursor on the clean face at 400 °C, in rev-vdW-DF2's simulation.", "gases_given_off_less_taken_up_per_nm2": {"CO(g)": 8.0, "H2(g)": 4.5, "RhCp(CO)2(g)": -4.0}, "left_on_each_nm2": {"cyclo[CCCHCHCH]*": 2.8, "CCHCHCC*": 1.1, "Rh*": 0.51}, "one_of_its_routes": "RhCp(CO)2(g) → Rh(s) + cyclo[CCCHCHCH]* + 2 CO(g) + H2(g)", "steps": [{"step": "RhCp(CO)2(g) → RhCp(CO)2*", "values": "as above"}, {"step": "RhCp(CO)2* → Rh(CO)2* + (Cp)*", "values": "as above"}, {"step": "(Cp)* → cyclo[CCHCHCHCH]* + H*", "values": "as above"}, {"step": "cyclo[CCHCHCHCH]* → cyclo[CCCHCHCH]* + H*", "values": "as above"}, {"step": "Rh(CO)2* → Rh(CO)* + CO*", "rev-vdW-DF2": [0.37, 0.65, 6.3, 7.5, 8.4], "r²SCAN+rVV10": [0.34, 0.61, 6.8, 8.0, 8.8], "optB88-vdW": [0.32, 0.63, 6.5, 7.7, 8.5], "RPBE": [0.16, 0.62, 6.7, 7.8, 8.6], "bonds_at_the_saddle": "Rh–C 2.63 Å", "log10_prefactor": 13.3}, {"step": "Rh(CO)* → Rh* + CO*", "rev-vdW-DF2": [0.17, 0.42, 8.1, 8.8, 9.4], "r²SCAN+rVV10": [0.16, 0.38, 8.6, 9.2, 9.7], "optB88-vdW": [0.18, 0.46, 7.7, 8.5, 9.1], "RPBE": [0.15, 0.56, 6.6, 7.6, 8.4], "bonds_at_the_saddle": "Rh–C 2.50 Å", "log10_prefactor": 12.6}, {"step": "CO* → CO(g)", "times": "2", "values": "as above"}, {"step": "2 H* → H2*", "values": "as above"}, {"step": "H2* → H2(g)", "values": "as above"}, {"step": "Rh* → Rh(s)", "values": "as above"}]}, "by_thermodynamics": {"about": "Each reactant's most favourable overall reaction by itself or with the film, whatever its rate, among the calculated solids and this network's gases, by rev-vdW-DF2's free energy at 300 °C.", "RhCp(CO)2": {"reaction": "4/3 RhAl(s) + RhCp(CO)2(g) → 2/3 Al2O3(s) + 7/3 Rh(s) + 23/4 C(s) + 5/4 CH4(g)", "electronic energy, and free energy at 200, 300 and 400 °C with each gas at 1 bar, in eV": {"rev-vdW-DF2": [-7.49, -6.91, -6.79, -6.66], "r²SCAN+rVV10": [-7.96, -7.38, -7.26, -7.13], "optB88-vdW": [-7.91, -7.33, -7.21, -7.09], "RPBE": [-4.88, -4.3, -4.18, -4.06]}, "agreement": "The functionals agree on the sign at 300 °C, where they differ by up to 3.08 eV, or 48% of its mean size."}, "AlH(CH3)2": {"reaction": "4/9 RhAl(s) + AlH(CH3)2(g) → 2/9 Rh2Al5(s) + 1/12 Al4C3(s) + 7/4 CH4(g)", "electronic energy, and free energy at 200, 300 and 400 °C with each gas at 1 bar, in eV": {"rev-vdW-DF2": [-1.83, -1.83, -1.86, -1.87], "r²SCAN+rVV10": [-1.99, -1.99, -2.01, -2.03], "optB88-vdW": [-1.73, -1.73, -1.75, -1.77], "RPBE": [-1.73, -1.73, -1.75, -1.77]}, "agreement": "The functionals agree on the sign at 300 °C, where they differ by up to 0.26 eV, or 14% of its mean size."}}, "decomposition_in_the_gas": {"method": "Single points in Gaussian bases in our DFT code, on PBE0-D3(BJ) structures, for the single steps that a search with the learned potential OrbMol-v2 found likeliest. Saddles have transition-state theory's rates, and bonds that break without one a ceiling, from rejoining at every collision. The rates are for 10 Pa of the vapour in 100 Pa of N2, and are forward ones alone, so less is lost where the products rejoin. Surfaces, chains and routes of several steps aren't counted, and can be far faster. Against 5 measured rates of silanes' and aluminium alkyls' eliminations at high pressure, the rates were off by a mean factor of 18.1 in ωB97M-V, 19.8 in PBE0-D3(BJ) and 86.0 in r²SCAN-D4. As free-energy barriers, in ωB97M-V, 8 differences between them of over 0.2 eV (0.68 on average) were 29% off, and 100% had the right sign. So ωB97M-V missed our pass mark (tenfold, with differences under 50% off and 85% right in sign). No transition metal's rate was checked, nor the slowing at low pressure. These rates aren't in the simulation.", "RhCp(CO)2": {"fastest_at_400_°C": "RhCp(CO)2 → RhCp(CO) + CO", "log10 of a ceiling on the calculated channels' forward rate per second at 200, 300 and 400 °C": {"ωB97M-V": [-5.1, -1.1, 1.8], "PBE0-D3(BJ)": [-8.3, -3.7, -0.5], "r²SCAN-D4": [-9.8, -5.0, -1.6], "ωB97M(2)": [-7.9, -3.4, -0.2], "CCSD(T)": [-7.0, -2.6, 0.5]}}, "AlH(CH3)2": {"fastest_at_400_°C": "AlH(CH3)2 → AlH(CH3) + CH3", "log10 of a ceiling on the calculated channels' forward rate per second at 200, 300 and 400 °C": {"ωB97M-V": [-20.9, -14.0, -9.5], "PBE0-D3(BJ)": [-19.9, -12.5, -7.8], "r²SCAN-D4": [-18.8, -11.5, -6.9], "ωB97M(2)": [-21.1, -13.9, -9.3], "CCSD(T)": [-20.2, -13.2, -8.7]}, "notes_on_the_results": {"doubts": ["The splitting of Al2H2(CH3)4 or Al3H3(CH3)6 isn't counted as decomposition. In ωB97M-V, under 0.1% of the formula units in 10 Pa are single AlH(CH3)2 at 100 °C, and 99.9% at 400 °C. The total lacks their reactions with each other, and the oligomers' own channels."]}}}}, "simulated_growth": {"about": "Simulated every 25 °C. Growth is the metal's atoms a nm² in the last cycle, and counts from 0.15. It's unlimited, as in chemical vapour deposition, if it's over 30 or if a dose of the precursor by itself still deposits over a quarter as much after 200 to 1,900 s of it, on the shared steps, which lack any traps or routes that this cycle's add. That deposit may then still be changing, by tenfold or more. What one reactant deposits otherwise is named at about that share, and etching is a net loss of the metal. Such rates assume an endless supply of gas. Self-limited growth needn't be saturated, since the cycle may clear the residues that stop a reactant by itself. A window is where growth is self-limited, the metal's share of the deposit is within 9 at.% of the film's, the precursor doesn't go on depositing with its residues, and no foreign solid is named. One is named only if it's favoured at the end of every dose (in unlimited growth, of the precursor's), among the elements and the incomplete set of compounds, nearly all binary, that were calculated. The face also has to hold over one atom a nm² of each of its foreign elements, even if only in whole ligands, so a solid may be favoured within a window too. Of several, the one that gains most for each of its atoms is named, though another may be more stable. All four functionals put every checked deposition from a halide, a carbonyl or RuO4 too far uphill, by about half of its enthalpy's mean size, so a lack of growth, or etching, may be false even where they agree.", "doubt": "The precursor's carbon has no sink in the model's main runs, so any that stays shuts the face, and limits the growth by assumption. A lack of deposition by the precursor alone, or a window's upper end, is therefore no sign that it's stable. In the other limit, if its carbon can also become graphite with no barrier, which may be too easy, the precursor alone first goes on depositing at 475 °C in rev-vdW-DF2. Only bare C atoms and chains become graphite, so any other fragments can jam the face, and delay that by over 100 K.", "rev-vdW-DF2": {"outcomes": {"50 to 200 °C": "no growth of RhAl, with solid C favoured", "225 °C": "no growth of RhAl, with solid C favoured; the co-reactant by itself, from the clean face, goes on depositing its own metal", "250 to 325 °C": "the cycles deposit an excess of the co-reactant's metal, with solid C favoured; the co-reactant by itself, from the clean face, goes on depositing its own metal", "350 to 650 °C": "the cycles deposit an excess of the co-reactant's metal, off the film's composition, with solid C favoured; the co-reactant by itself, from the clean face, goes on depositing its own metal"}, "°C": [100, 150, 200, 250, 300, 350, 400], "Rh in a cycle": [0.012, 0, 0.0057, 0.037, 0.12, 0.16, 0.28], "Al in a cycle": [0, 0, 0.013, 2.1, 34, 330, 2400], "Rh from the precursor alone, with no sink for its carbon": [0.0053, 0.014, 0, 0, 0, 0, 0], "Rh from the precursor alone, if its residues can form solids, and its carbon graphite, with no barrier": [0.0053, 0.014, 0, 0, 0, 0, 0], "atoms from AlH(CH3)2 alone, in one dose after a long exposure of the clean face": [0, 0, 0.11, 2.3, 34, 330, 2400], "still_changing_in_the_last_cycle": "125 °C", "C left in broken ligands by its first dose": [0.045, 2.4, 19, 20, 20, 20, 20], "at_225_°C_where_the_cycles_give_no_growth": {"left_on_each_nm2": {"Al*": 16, "Al(CH3)*": 7.9, "cyclo[CCCHCHCH]*": 3.9, "C2*": 0.067}, "most_limiting_step": "Al(CH3)* → Al* + CH3*, in the dose and purge of AlH(CH3)2. Its barrier on the bare face is 1.46 eV. Made ten times faster both ways, it raises the growth a few cycles later from 0.019 to 0.067, the most of 26 tried that pile up no residue. Over the last 20 of 200 more cycles the mean growth is 0.089 with that haste, and 0.019 without."}}, "r²SCAN+rVV10": {"outcomes": {"50 to 125 °C": "no growth of RhAl", "150 to 225 °C": "no growth of RhAl, with solid C favoured", "250 to 275 °C": "no growth of RhAl, with solid C favoured; the co-reactant by itself, from the clean face, goes on depositing its own metal", "300 °C": "the cycles deposit an excess of the co-reactant's metal, with solid C favoured; the co-reactant by itself, from the clean face, goes on depositing its own metal", "325 °C": "growth, off the film's composition, with solid C favoured; the co-reactant by itself, from the clean face, goes on depositing its own metal", "350 to 650 °C": "the cycles deposit an excess of the co-reactant's metal, off the film's composition, with solid C favoured; the co-reactant by itself, from the clean face, goes on depositing its own metal"}, "°C": [100, 150, 200, 250, 300, 350, 400], "Rh in a cycle": [0, 0, 0, 0.027, 0.051, 0.21, 0.16], "Al in a cycle": [0, 0, 0.0091, 0.21, 3.1, 38, 320], "Rh from the precursor alone, with no sink for its carbon": [0, 0.029, 0, 0, 0, 0, 0], "Rh from the precursor alone, if its residues can form solids, and its carbon graphite, with no barrier": [0, 0.029, 0, 0, 0, 0, 0], "atoms from AlH(CH3)2 alone, in one dose after a long exposure of the clean face": [0, 0, 0, 0.21, 3.2, 38, 320], "C left in broken ligands by its first dose": [0.5, 2.1, 14, 20, 20, 20, 20], "at_275_°C_where_the_cycles_give_no_growth": {"left_on_each_nm2": {"Al*": 16, "Al(CH3)*": 7.9, "cyclo[CCCHCHCH]*": 3.9}, "most_limiting_step": "cyclo[CCHCHCHCH]* + H* → (Cp)*, in the dose and purge of RhCp(CO)2. Its barrier on the bare face is 0.51 eV. Made ten times faster both ways, it raises the growth a few cycles later from 0.025 to 0.27, the most of 21 tried that pile up no residue. Over the last 20 of 200 more cycles the mean growth is 0.58 with that haste, and 0.025 without."}}, "optB88-vdW": {"outcomes": {"50 to 200 °C": "no growth of RhAl, with solid C favoured", "225 °C": "no growth of RhAl, with solid C favoured; the co-reactant by itself, from the clean face, goes on depositing its own metal", "250 to 300 °C": "the cycles deposit an excess of the co-reactant's metal, with solid C favoured; the co-reactant by itself, from the clean face, goes on depositing its own metal", "325 to 650 °C": "the cycles deposit an excess of the co-reactant's metal, off the film's composition, with solid C favoured; the co-reactant by itself, from the clean face, goes on depositing its own metal"}, "°C": [100, 150, 200, 250, 300, 350, 400], "Rh in a cycle": [0, 0.015, 0, 0.017, 0.14, 0.77, 1.2], "Al in a cycle": [0, 0, 0.009, 1.1, 12, 130, 1100], "Rh from the precursor alone, with no sink for its carbon": [0, 0.0097, 0.0089, 0, 0, 0, 0], "Rh from the precursor alone, if its residues can form solids, and its carbon graphite, with no barrier": [0, 0.0097, 0.0089, 0, 0, 0, 0], "atoms from AlH(CH3)2 alone, in one dose after a long exposure of the clean face": [0, 0, 0.085, 1.8, 27, 240, 1300], "still_changing_in_the_last_cycle": "225 °C", "C left in broken ligands by its first dose": [0.0078, 0.15, 2.9, 19, 20, 20, 20], "at_225_°C_where_the_cycles_give_no_growth": {"left_on_each_nm2": {"Al*": 16, "Al(CH3)*": 7.9, "cyclo[CCCHCHCH]*": 3.9, "C2*": 0.11}, "most_limiting_step": "cyclo[CCHCHCHCH]* + H* → (Cp)*, in the dose and purge of AlH(CH3)2. Its barrier on the bare face is 0.57 eV. Made ten times faster both ways, it raises the growth a few cycles later from 0.0048 to 0.03, the most of 26 tried that pile up no residue. Over the last 20 of 200 more cycles the mean growth is 0.061 with that haste, and 0.0044 without."}}, "RPBE": {"outcomes": {"50 °C": "no growth of RhAl", "75 to 300 °C": "no growth of RhAl, with solid C favoured", "325 to 350 °C": "no growth of RhAl, with solid C favoured; the co-reactant by itself, from the clean face, goes on depositing its own metal", "375 to 450 °C": "the cycles deposit an excess of the co-reactant's metal, with solid C favoured; the co-reactant by itself, from the clean face, goes on depositing its own metal", "475 °C": "the cycles deposit an excess of the co-reactant's metal, off the film's composition, with solid C favoured; the co-reactant by itself, from the clean face, goes on depositing its own metal", "500 to 650 °C": "the cycles deposit an excess of the co-reactant's metal, with solid C favoured; the co-reactant by itself, from the clean face, goes on depositing its own metal"}, "°C": [100, 150, 200, 250, 300, 350, 400], "Rh in a cycle": [0, 0, 0.01, 0.008, 0, 0, 0], "Al in a cycle": [0, 0, 0, 0, 0.015, 0.96, 7.3], "Rh from the precursor alone, with no sink for its carbon": [0, 0, 0, 0.0091, 0, 0, 0], "Rh from the precursor alone, if its residues can form solids, and its carbon graphite, with no barrier": [0, 0, 0, 0.0091, 0, 0, 0.0072], "atoms from AlH(CH3)2 alone, in one dose after a long exposure of the clean face": [0, 0, 0, 0, 0.071, 0.94, 7.3], "still_changing_in_the_last_cycle": "300 to 325 °C", "C left in broken ligands by its first dose": [0.0066, 0.12, 0.48, 1.8, 11, 15, 15], "at_350_°C_where_the_cycles_give_no_growth": {"left_on_each_nm2": {"Al*": 16, "Al(CH3)*": 5.9, "cyclo[CCCHCHCH]*": 3.7, "CCHCHCC*": 0.22}, "most_limiting_step": "cyclo[CCHCHCHCH]* + H* → (Cp)*, in the dose and purge of AlH(CH3)2. Its barrier on the bare face is 0.42 eV. Made ten times faster both ways, it raises the growth a few cycles later from 0.00016 to 0.0018, the most of 29 tried that pile up no residue. Over the last 20 of 200 more cycles the mean growth is 0.0018 with that haste, and 0.00016 without."}}, "rev-vdW-DF2, if every adsorbate crowds every other": {"50 to 200 °C": "no growth of RhAl", "225 °C": "no growth of RhAl, with solid C favoured", "250 °C": "self-limited growth, with solid C favoured", "275 °C": "no growth of RhAl, with solid C favoured; the co-reactant by itself, from the clean face, goes on depositing its own metal", "300 to 375 °C": "the cycles deposit an excess of the co-reactant's metal, with solid C favoured; the co-reactant by itself, from the clean face, goes on depositing its own metal", "400 to 650 °C": "the cycles deposit an excess of the co-reactant's metal, off the film's composition, with solid C favoured; the co-reactant by itself, from the clean face, goes on depositing its own metal"}}, "one_simulated_cycle": {"about": "Cycle 7 of rev-vdW-DF2's simulation at 350 °C, on each nm². Only the largest amounts are given.", "doses": [{"dose": "RhCp(CO)2", "gases_given_off_less_taken_up": {"CO(g)": 0.31, "H2(g)": 0.19, "RhCp(CO)2(g)": -0.16, "AlCp(g)": 0.016}, "left_after_its_purge": {"Al*": 16, "Al(CH3)*": 6.0, "cyclo[CCCHCHCH]*": 3.3, "C2*": 0.41, "CCHCHCC*": 0.22, "CHCHCC*": 0.14}, "change_in_solids": {"Al(s)": -0.66, "Rh2Al9(s)": 0.055}}, {"dose": "AlH(CH3)2", "gases_given_off_less_taken_up": {"H2(g)": 810, "AlH(CH3)2(g)": -330, "C2H2(g)": 320, "CH4(g)": 9.0, "AlCp(g)": 0.88, "CH3(g)": 0.87, "CH2CHCCH(g)": 0.87}, "left_after_its_purge": {"Al*": 16, "Al(CH3)*": 6.0, "cyclo[CCCHCHCH]*": 3.3, "C2*": 0.41, "CHCHCC*": 0.15, "CCHCHCC*": 0.13}, "change_in_solids": {"Al(s)": 330}}]}, "simulated_window_up_to_400_°C": {"rev-vdW-DF2": "none", "r²SCAN+rVV10": "none", "optB88-vdW": "none", "RPBE": "none", "agreement": "No functional has one.", "rev-vdW-DF2, if every adsorbate crowds every other": "none"}}